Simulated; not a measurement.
{"formula": "C26H20N2S6", "space_group": "P-1", "property": "orbital make-up of the electronic states", "method": {"name": "r²SCAN+rVV10, with Löwdin's projections of the states", "program": "our DFT code", "known_error": "In our tests on 61 crystals, our DFT code and VASP agreed within 0.05 eV on a centre and 1 point on a share nine times in ten, but another choice of orbitals often changes a share by 10 to 60% of itself, and typically moves a centre by 0.1 eV, or by 0.3 for an early metal's d and 0.7 for a metal's p."}, "notes": ["Our DFT code projects the states on free atoms' orbitals, made orthogonal by Löwdin's method, and our own script averages over energy, so counts and shares are approximate.", "A shell's centre is the mean energy of the middle 80% of its filled states, over all its element's atoms, and its marks are the means around their 10% and 90% points. Its count includes its share of the bonds, so a formally empty shell has one too.", "Energies are from the valence-band top, and states are counted down to −12 eV. A shell may have gaps between its marks, so its centre is a mean and needn't be a level. Weight in a distant band can pull a mark far out, and the centre too.", "The shares of the highest filled and the lowest empty state are means over any states that are degenerate with them. Those within 0.3 eV can differ, since a flatter band nearby can outweigh that state.", "The rest of the states lies in shells that aren't named, such as most elements' outer s, or in no orbital, as between the atoms."], "caution": "Some of these results are doubtful; see the notes after them.", "structure": {"cell": {"a": 7.348, "b": 7.725, "c": 11.104, "alpha": 72.36, "beta": 74.05, "gamma": 88.53}, "sites": [["C", "2i", 0.005, 0.4615, 0.0635], ["C", "2i", 0.0704, 0.8883, 0.2224], ["C", "2i", 0.0779, 0.0607, 0.9576], ["C", "2i", 0.0831, 0.1488, 0.8238], ["C", "2i", 0.0809, 0.3576, 0.2785], ["C", "2i", 0.1394, 0.6642, 0.8324], ["C", "2i", 0.2028, 0.8522, 0.5973], ["C", "2i", 0.2196, 0.0056, 0.141], ["C", "2i", 0.2292, 0.0945, 0.006], ["C", "2i", 0.2383, 0.2689, 0.7422], ["C", "2i", 0.3431, 0.7641, 0.5091], ["C", "2i", 0.3825, 0.2139, 0.92], ["C", "2i", 0.3865, 0.3, 0.7899], ["H", "2i", 0.0648, 0.8202, 0.3246], ["H", "2i", 0.1041, 0.9282, 0.547], ["H", "2i", 0.2416, 0.3374, 0.6405], ["H", "2i", 0.2746, 0.944, 0.6298], ["H", "2i", 0.27, 0.6704, 0.4787], ["H", "2i", 0.3357, 0.0322, 0.1771], ["H", "2i", 0.422, 0.8698, 0.4205], ["H", "2i", 0.444, 0.6905, 0.5589], ["H", "2i", 0.4984, 0.2389, 0.9567], ["H", "2i", 0.506, 0.3935, 0.7257], ["N", "2i", 0.0873, 0.7187, 0.7169], ["S", "2i", 0.1759, 0.3251, 0.401], ["S", "2i", 0.1927, 0.5012, 0.1205], ["S", "2i", 0.34, 0.7342, 0.8471]], "relaxed_in": "r²SCAN+rVV10", "starting_structure": "a measured one from the Crystallography Open Database"}, "values": {"filled_shells": {"C 2p": {"electrons_per_atom": 2.7, "centre_eV": -5.37, "lower_mark_eV": -9.7, "upper_mark_eV": -1.8}, "H 1s": {"electrons_per_atom": 0.7, "centre_eV": -5.79, "lower_mark_eV": -9.6, "upper_mark_eV": -3.6}, "N 2p": {"electrons_per_atom": 2.9, "centre_eV": -6.76, "lower_mark_eV": -11.2, "upper_mark_eV": -1.6}, "S 3p": {"electrons_per_atom": 4.0, "centre_eV": -2.89, "lower_mark_eV": -6.7, "upper_mark_eV": -0.8}}, "shares_within_0.3_eV_of_the_valence_band_top_percent": {"C 2p": 95, "S 3p": 4, "N 2p": 1, "the rest": 1}, "shares_within_0.3_eV_of_the_conduction_band_bottom_percent": {"S 3p": 54, "C 2p": 43, "N 2p": 1, "the rest": 2}, "shares_of_the_highest_filled_state_percent": {"C 2p": 95, "S 3p": 3, "N 2p": 1, "the rest": 1}, "shares_of_the_lowest_empty_state_percent": {"S 3p": 54, "C 2p": 43, "N 2p": 1, "the rest": 2}}, "ground_state": {"method": "r²SCAN+rVV10", "program": "our DFT code", "energy_above_hull_meV_per_atom": 161, "magnetic_order": "none"}, "notes_on_the_results": {"notes": ["What a shell has below the lowest energy that is counted, as in the 2s bands of N, O and F, is left out, so its count can be short. That limit may run through a band here, so the marks and centres of N 2p may depend on it.", "The remaining notes are on the crystal's structure and ground state.", "Its volume ends 5% smaller than in the measured structure from which it began. The calculation leaves out thermal and zero-point expansion.", "In our tests on crystals of molecules, so narrow a gap in r²SCAN+rVV10 was typically 25 to 40% narrower than HSE06's, which may itself be too narrow."]}, "run_times": {"this_property": ["Our DFT code, r²SCAN+rVV10 single point with density of states (54 atoms, 48 k-points, 384-point k-mesh for the density of states): 2.2 min on 16 vCPUs (AMD EPYC)."]}}